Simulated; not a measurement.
{"formula": "K4UO2(PO4)2", "space_group": "P4_2/nmc", "property": "effective masses", "method": {"name": "r²SCAN without spin–orbit coupling or phonons, as the bare bands' conductivity masses, averaged over each edge's carriers at 300 K", "program": "The DFT code and BoltzTraP2 26.3.1"}, "notes": ["A carrier's mass is the harmonic mean over directions.", "The distance to the next band is the least at one k-point, among the states within 0.1 eV of the edge.", "A density-of-states mass gives the effective density of states at 300 K, and can lie under the conductivity mass where a band isn't parabolic.", "Values are capped at 50 mₑ. A heavier mass is only rough, and the interpolation's noise can make it far too light.", "In reality an actinide's 5f bands are much changed by spin–orbit coupling and by correlation, which are left out, so the figures for any edge that is made of them are only a rough guide.", "The remaining notes are on the crystal's structure and ground state.", "Where empty 5f levels set the gap, that in r²SCAN can be far narrower than a hybrid functional's, and we haven't tested it against measurement.", "With spin–orbit coupling a gap in r²SCAN is usually too narrow, so it needn't be nearer the real one than the gap without."], "caution": "Some of these results are doubtful; see the notes after them.", "structure": {"origin_choice": 2, "cell": {"a": 6.901, "c": 11.843}, "sites": [["K", "8g", 0.25, 0.0024, 0.5784], ["U", "2a", 0.75, 0.25, 0.75], ["P", "4d", 0.25, 0.25, 0.331], ["O", "4c", 0.75, 0.25, 0.5961], ["O", "8g", 0.25, 0.0664, 0.902], ["O", "8g", 0.25, 0.075, 0.2457]], "relaxed_in": "r²SCAN", "starting_structure": "a calculated one from the Materials Project"}, "values": {"electron_mass_mₑ": "over 50", "electron_masses_by_direction_mₑ": {"in the ab plane": "over 50", "along c": "over 50"}, "electron_density_of_states_mass_mₑ": 35, "effective_density_of_conduction_states_at_300_K_per_cm3": 5.3e+21, "conduction_bottom_at": "A", "distance_to_the_next_conduction_band_eV": 0.0, "hole_mass_mₑ": 16, "hole_masses_by_direction_mₑ": {"in the ab plane": 11, "along c": "over 50"}, "hole_density_of_states_mass_mₑ": 15, "effective_density_of_valence_states_at_300_K_per_cm3": 1.4e+21, "valence_top_at": "Γ", "distance_to_the_next_valence_band_eV": 0.0}, "ground_state": {"method": "r²SCAN", "program": "dft", "energy_above_hull_meV_per_atom": 0, "magnetic_order": "none"}, "notes_on_the_results": {"notes": ["Electrons, whose edge lies at A: 620 mₑ in the ab plane and 12000 along c, with a harmonic mean of 910. Their density-of-states mass, with all bands and valleys, is 35.3 mₑ. Two bands meet at the edge.", "Holes, whose edge lies at Γ: 11.2 mₑ in the ab plane and 140 along c, with a harmonic mean of 16.2. Their density-of-states mass, with all bands and valleys, is 14.9 mₑ. Two bands meet at the edge."], "on_the_method": {"known_error": "We have no test on bands as narrow as its electrons' and holes', whose masses depend strongly on the functional, and whose real carriers often hop as small polarons."}}, "run_times": {"this_property": ["r²SCAN single point with band energies, 5 runs (34 atoms, 16 k-points): from 13 s (bands at 13 k-points) to 1.7 min (bands at 320 k-points) on 16 vCPUs (AMD EPYC), summing to 4.2 min.", "r²SCAN single point with band energies (34 atoms, 16 k-points, bands at 2 k-points): 28 s on 4 vCPUs (AMD EPYC).", "BoltzTraP2, band interpolation and Boltzmann transport (34 atoms, 16 bands, 83 irreducible k-points): 7 s on 4 vCPUs (AMD EPYC).", "Together these used 70 vCPU-minutes."]}}